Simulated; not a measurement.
{"formula": "BaAgSeF", "space_group": "P4/nmm", "property": "point defect", "of": {"defect": "F on Se's site"}, "method": {"name": "r²SCAN supercell at one k-point, searched from several starting structures in PBEsol, corrected for its size, and set against HSE06's band edges", "program": "VASP 6.6.1, with our DFT code for the band edges and the permittivity, and pydefect 0.10.1 for the correction"}, "notes": ["Charges from +1 to −1 were calculated, in a supercell of 48 atoms whose images lie 9.7 Å apart. There, at one mean-value k-point, away from Γ, VASP relaxed 13 defect structures with PBEsol, and then, with r²SCAN, the best at each charge that the defect held. A relaxation stops, often at its first step in the second functional, once it is predicted to gain under 4 meV more in the first or 8 meV in the second, and that gain is counted. One that runs out of steps may have up to 50 meV left. The size correction (after Kumagai and Oba) uses a static permittivity of 12.7 to 14.8 by axis.", "F₂ is taken as no richer than at 1000 K and 1 bar, and all else is at 0 K.", "Only the nearest neighbours are listed, so longer bonds may be left out.", "The remaining notes are on the crystal's structure and ground state.", "r²SCAN puts Cu's and Ag's filled d levels too high, so such a compound's gap is typically 0.6 to 1.1 eV too narrow, and can close."], "structure": {"origin_choice": 2, "cell": {"a": 4.354, "c": 9.489}, "sites": [["Ag", "2a", 0.75, 0.25, 0], ["Ba", "2c", 0.25, 0.25, 0.3411], ["Se", "2c", 0.25, 0.25, 0.8185], ["F", "2b", 0.75, 0.25, 0.5]], "relaxed_in": "r²SCAN", "starting_structure": "a calculated one from the Materials Project"}, "values": {"host_band_gap_eV": 2.27, "stable_charges": [1, -1], "further_charges_may_be_stable": true, "transition_levels": [{"charges": "+1/-1", "above_valence_band_eV": 1.18, "below_conduction_band_eV": 1.09}], "formation_energy_with_fermi_level_at_valence_band_top_eV": {"+1": 0.84, "0": 2.08, "-1": 3.19}, "formation_energy_with_fermi_level_in_mid_gap_eV": 1.97, "growth_for_these_energies": {"favours_the_defect": "most", "chemical_potentials_from_elements_at_0_K_eV": {"F": -3.83, "Se": -0.4}, "in_equilibrium_with": ["elemental Ag", "solid BaF₂ from the Materials Project"]}, "opposite_growth": {"chemical_potentials_from_elements_at_0_K_eV": {"F": -4.09, "Se": -0.04}, "in_equilibrium_with": ["solid BaAg₂Se₂ (structure by analogy)", "solid BaSe₂ from the Materials Project"], "adds_to_formation_energy_eV": 0.62}, "capture_of_a_carrier": {"charge_before": 0, "captures": "electron", "zero_phonon_line_eV": 1.16, "relaxation_energy_eV": 0.54, "mean_phonon_energy_meV": 17, "huang_rhys_factor": 32.2, "classical_barrier_to_nonradiative_capture_eV": 0.18, "emission_peak_if_radiative_eV": 0.62, "emission_width_at_300_K_eV": 0.4}}, "ground_state": {"method": "r²SCAN", "program": "our DFT code", "energy_above_hull_meV_per_atom": 0, "magnetic_order": "none"}, "notes_on_the_results": {"notes": ["Aligned by the mean electrostatic potential, HSE06's valence-band top lies 0.39 eV below r²SCAN's, and its conduction-band bottom 0.17 eV above r²SCAN's, whose gap is 1.71 eV with the supercell's settings. Unless it is said below, a deep level stays put while those edges move, so its depth changes by that edge's shift.", "The level (+1/−1) takes more than one electron at once, but there the charge 0 lies 0.07 eV higher, so near that a negative U isn't shown.", "At a charge of +1, it has 4 Ba at 2.81 to 3.25 Å and 4 F at 2.90 to 3.14 Å, where Se had 4 Ag at 2.78 Å and 4 Ba at 3.43 Å (of which 4 Ag are now 3.69 to 3.96 Å away), and lies 1.1 Å off the site. At a charge of −1, it has 4 F at 2.68 to 2.80 Å and 5 Ba at 2.80 to 3.09 Å, where Se had 4 Ag at 2.78 Å and 4 Ba at 3.43 Å (of which 4 Ag are now 3.71 to 3.83 Å away), and lies 1.6 Å off the site.", "At a charge of 0 the defect can capture an electron from the conduction-band bottom, which frees 1.16 eV. The atoms then move, by 4.2 amu^½ Å in mass-weighted distance, and give 0.54 eV to phonons, so the emission peaks at 0.62 eV. Of that relaxation, 0.23 eV is the correction for the cell's size, mostly for the ions' polarisation beyond it. The motion and its forces are only those within the cell. By the forces that set off that motion, the phonons' mean energy is 17 meV, and so the Huang–Rhys factor is 32. That makes the band 0.22 eV wide at half its height in the cold, and 0.40 eV at 300 K. The two states' parabolas cross 0.18 eV up, which is the classical barrier to capture without light. Any error in HSE06's gap passes into these energies. This capture is at the level (0/−1), 1.11 eV above the valence-band top and 1.16 eV below the conduction-band bottom. That isn't among the levels above, since the state at a charge of 0 misses being stable by 0.07 eV where it comes nearest. In that state, with one unpaired electron and 73% of the atoms' spin on four Ag and four Se, it has 4 F at 2.76 to 2.87 Å and 5 Ba at 2.85 to 3.12 Å, where Se had 4 Ag at 2.78 Å and 4 Ba at 3.43 Å (of which 4 Ag are now 3.74 to 3.84 Å away), and lies 1.5 Å off the site. Stiff modes rule the phonons' mean energy, so the Huang–Rhys factor is a lower bound. In our tests in GaN, this method's emission peaks were 0.15 to 0.9 eV too low."], "on_the_method": {"known_error": "This sort of defect wasn't checked systematically, but donors' levels deeper than 0.1 eV were 0.4 eV from measured ones on average, and anion vacancies' 0.6 eV; formation energies were 0.5 eV off for Schottky and Frenkel pairs, nearly all in halides, and a like calculation of neutral oxygen vacancies was 0.8 eV off."}}, "run_times": {"this_property": ["Our DFT code, r²SCAN single point (8 atoms, 64 k-points): 11 s on 4 vCPUs (AMD EPYC).", "Our DFT code, HSE06 single point (8 atoms, 64 k-points): 13 s on 16 vCPUs (AMD EPYC).", "Our DFT code, r²SCAN single point with band energies (8 atoms, 147 k-points, bands at 4 k-points): 11 s on 4 vCPUs (AMD EPYC).", "Our DFT code, r²SCAN DFPT Γ-point phonons, permittivity and Born charges with their ground state (8 atoms, 72 k-points, further k-points of its own for the field's response): 31 s on 16 vCPUs (AMD EPYC).", "pydefect, finite-size charge corrections, 14 runs: 1 to 4 s each on 4 vCPUs, summing to 38 s.", "Its runs, timed or not, include those on the perfect crystal, and any on an element, but not those behind its hull of competing phases."]}}